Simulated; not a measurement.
{"formula": "MgGeO3", "space_group": "C2/c", "property": "Bader charges", "method": {"name": "r²SCAN, with Bader's analysis of the density", "program": "our DFT code", "known_error": "In our tests on over 100 crystals, our DFT code's and VASP's mean charges of an element differed by 0.01 e in the median, and by about 0.3 e at most, in perchlorates, where our DFT code's match a calculation with all the electrons."}, "notes": ["Sites are numbered by element in the order of the structure's list, and are given only where an element's atoms differ by 0.05 e or more.", "A Bader charge is not an oxidation state: in a salt it's usually smaller, and in an alloy it also counts how the atoms share the space.", "Our own script averages the atoms' charges, and gives any maximum of the density on a bond between two like atoms of a non-metal or metalloid to those atoms.", "The remaining notes are on the crystal's structure and ground state.", "The gap in r²SCAN is typically 20 to 30% too narrow, by our tests."], "structure": {"cell": {"a": 9.603, "b": 8.932, "c": 5.162, "beta": 100.84}, "sites": [["Mg", "4e", 0, 0.0925, 0.25], ["Mg", "4e", 0, 0.7304, 0.25], ["Ge", "8f", 0.1997, 0.4052, 0.29], ["O", "8f", 0.116, 0.0904, 0.6309], ["O", "8f", 0.1172, 0.2566, 0.1182], ["O", "8f", 0.1389, 0.4302, 0.5982]], "relaxed_in": "r²SCAN", "starting_structure": "a measured one from the Crystallography Open Database"}, "values": {"mean_charges_e": {"Mg": 1.77, "Ge": 2.46, "O": -1.41}, "charges_of_unlike_sites_e": {"O1": -1.46, "O2": -1.41, "O3": -1.35}, "mean_basin_volumes_Å3": {"Mg": 4.7, "Ge": 7.7, "O": 14.0}}, "ground_state": {"method": "r²SCAN", "program": "our DFT code", "energy_above_hull_meV_per_atom": 0, "magnetic_order": "none"}, "run_times": {"this_property": ["Our DFT code, r²SCAN single point with Bader charges (20 atoms, 196 k-points): 12 s on 16 vCPUs (AMD EPYC)."]}}